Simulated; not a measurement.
{"formula": "CaCuCo2F8", "space_group": "Cmmm", "property": "relaxed structure and formation energy", "method": {"name": "r²SCAN+U (U = 2.3 eV on Co)", "program": "dft", "known_error": "On oxides and halides with a U in our tests, it missed measured formation enthalpies by 0.03 eV per atom and volumes by 1% on average. Its competing phases and elements may have used any of our builds. Put on one zero, their energies agreed within 0.13 meV per atom in nine of ten, but about one magnetic run in fifty ended in another state."}, "notes": ["A learned potential took the relaxation's first steps, and DFT finished it. No distortion of lower symmetry was looked for, except any that an order of spins or orbitals brings, so the crystal may be unstable against one.", "The hull is built from a list of measured and predicted phases of these elements, in the same method. Most of those were relaxed by a learned potential and then loosely by DFT, which in a few left the potential's cell as it was.", "The energies of the metals with a U, and of O₂, F₂ and Cl₂, each have a shift that is fitted to measured formation enthalpies.", "In our tests on fluorides of Cr and Co, the method favoured the metal's higher valence by about 0.2 eV per metal atom, which bears on the energy above the hull.", "A label such as F1 counts that element's sites, in the structure's order.", "The formation energy is relative to fcc Ca, fcc Cu, Co's fitted energy and F₂'s fitted energy.", "Our list of phases has no other structure of this formula, so none was compared.", "Its gap is called direct or indirect in the zone of the magnetic cell, which is twice as large as the crystal's primitive cell and folds its bands.", "r²SCAN+U can choose the wrong magnetic order, or give one to a crystal that really has none."], "caution": "Some of these results are doubtful; see the notes after them.", "values": {"formation_energy_eV_per_atom": -2.658, "energy_above_hull_meV_per_atom": 60, "band_gap_eV": 1.04, "gap_is_direct": true, "least_direct_gap_eV": 1.04, "density_g_per_cm3": 4.08, "volume_Å3_per_atom": 12.68, "magnetic_order": "antiferromagnetic", "kind_of_order_is_decided_in_this_method": true, "net_moment_μB_per_formula_unit": 0.0, "dimensions_of_bonding": 3, "is_polar": false, "nearest_neighbours_Å": {"Cu–F": 1.95, "Co–F": 2.02, "Ca–F": 2.23}, "neighbours": {"Ca": "6 F (4 at 2.23 and 2 at 2.25 Å) [CaF₆ octahedron, angles 73 to 107°]", "Cu": "6 F (4 at 1.95 and 2 at 2.20 Å) [CuF₆ octahedron, uneven bonds, angles 86 to 94°]", "Co": "6 F (2 at 2.02, 2 at 2.04 and 2 at 2.09 Å) [CoF₆ octahedron, angles 74 to 103°]", "F1": "2 Co at 2.09 Å and 1 Ca at 2.25 Å", "F2": "2 Co at 2.02 Å and 1 Cu at 2.20 Å", "F3": "1 Cu at 1.95 Å, 1 Co at 2.04 Å and 1 Ca at 2.23 Å"}, "shortest_distances_of_other_pairs_Å": {"Co–Co": 3.08, "Ca–Cu": 3.21, "Cu–Co": 3.71, "Ca–Co": 3.77}, "lowest_mixture_of_other_formulas": [{"formula": "CoF2", "space_group": "P4_2/mnm", "share_of_atoms": 0.5, "formation_energy_eV_per_atom": -2.363, "structure_is_from": "the Materials Project"}, {"formula": "CaCuF4", "space_group": "I4/mcm", "share_of_atoms": 0.5, "formation_energy_eV_per_atom": -3.074, "structure_is_from": "the Materials Project"}], "energy_above_that_mixture_meV_per_atom": 60}, "structure": {"cell": {"a": 6.746, "b": 7.016, "c": 6.429}, "sites": [["Ca", "2a", 0, 0, 0], ["Cu", "2d", 0, 0, 0.5], ["Co", "4l", 0, 0.5, 0.2607], ["F", "4i", 0, 0.3211, 0], ["F", "4j", 0, 0.3132, 0.5], ["F", "8o", 0.1975, 0, 0.2778]], "relaxed_in": "r²SCAN+U (U = 2.3 eV on Co)", "before_relaxation": {"source": "a calculated one from the Alexandria database", "space_group": "Cmmm", "cell": {"a": 6.833, "b": 7.074, "c": 6.503}, "sites": [["Ca", "2a", 0, 0, 0], ["Cu", "2d", 0, 0, 0.5], ["Co", "4l", 0, 0.5, 0.2608], ["F", "4i", 0, 0.321, 0], ["F", "4j", 0, 0.3114, 0.5], ["F", "8o", 0.2011, 0, 0.2722]]}}, "notes_on_the_results": {"notes": ["Through its 6 F, Ca shares edges with 2 Cu, and corners with 8 Co. Through its 6 F, Cu shares edges with 2 Ca, and corners with 8 Co. Through its 6 F, Co shares edges with 2 Co, and corners with 4 Ca and 4 Cu.", "Occupations of the d shells' natural orbitals, out of 1 for each spin, with U = 2.3 eV on Co: Co, majority 1.00 × 4, 0.99 and minority 1.00 × 2, 0.09, 0.08, 0.03.", "The electrons with a U may settle in several states, and this is the lowest that a search found in this cell.", "The crystal has moments on Cu, which has no U, and in our tests on such compounds the gap in r²SCAN+U was typically a third of HSE06's."]}, "run_times": {"relaxation_and_ground_state": ["The learned potential PET-OMat, first guess at the structure, which DFT may not use (12 atoms): 13 s on 4 vCPUs (AMD EPYC).", "r²SCAN+U single point, 12 runs: from 11 s (24 atoms, 16 k-points, spin-polarised, light settings) to 26 s (12 atoms, 256 k-points, spin-polarised) on 4 vCPUs (AMD EPYC), summing to 3.4 min.", "r²SCAN+U single point, 15 runs (24 atoms, spin-polarised): from 8 s (72 k-points, light settings) to 23 s (128 k-points) on 16 vCPUs (AMD EPYC), summing to 3.8 min.", "r²SCAN+U search for the lowest filling of the orbitals, 2 runs (spin-polarised, light settings): 14 s (24 atoms, 12 k-points) and 79 s (12 atoms, 3×3×3 k-mesh) on 4 vCPUs (AMD EPYC).", "r²SCAN+U relaxation, 4 runs (spin-polarised): from 13 s (12 atoms, 128 k-points, 6 steps) to 15 s (24 atoms, 32 k-points, 4 steps) on 16 vCPUs (AMD EPYC), summing to 55 s.", "r²SCAN+U single point with band energies, 2 runs (24 atoms, 128 k-points, spin-polarised): 22 s (bands at 35 k-points) and 29 s (bands at 57 k-points) on 16 vCPUs (AMD EPYC).", "Together these used 1.8 vCPU-hours."]}}